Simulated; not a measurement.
{"formula": "Rb4Ac3ScS8", "space_group": "R-3m", "property": "Bader charges", "method": {"name": "r²SCAN+rVV10, with Bader's analysis of the density", "program": "our DFT code", "known_error": "In our tests on over 100 crystals, our DFT code's and VASP's mean charges of an element differed by 0.01 e in the median, and by about 0.3 e at most, in perchlorates, where our DFT code's match a calculation with all the electrons."}, "notes": ["A Bader charge is not an oxidation state: in a salt it's usually smaller, and in an alloy it also counts how the atoms share the space.", "Our own script averages the atoms' charges, and gives any maximum of the density on a bond between two like atoms of a non-metal or metalloid to those atoms.", "The values leave out spin–orbit coupling.", "The remaining notes are on the crystal's structure and ground state.", "The gap in r²SCAN+rVV10 is typically 20 to 30% too narrow, by our tests."], "structure": {"cell": {"a": 8.584, "c": 22.894}, "sites": [["Rb", "3a", 0, 0, 0], ["Rb", "9e", 0.5, 0, 0], ["Sc", "3b", 0, 0, 0.5], ["Ac", "9d", 0.5, 0, 0.5], ["S", "6c", 0, 0, 0.2374], ["S", "18h", 0.1526, 0.8474, 0.5654]], "relaxed_in": "r²SCAN+rVV10", "starting_structure": "a calculated one from the Alexandria database"}, "values": {"mean_charges_e": {"Rb": 0.8, "Sc": 1.92, "Ac": 2.05, "S": -1.41}, "mean_basin_volumes_Å3": {"Rb": 28.7, "Sc": 11.3, "Ac": 25.0, "S": 35.7}}, "ground_state": {"method": "r²SCAN+rVV10", "program": "our DFT code", "energy_above_hull_meV_per_atom": 49, "magnetic_order": "none"}, "run_times": {"this_property": ["Our DFT code, r²SCAN+rVV10 single point with Bader charges (16 atoms, 108 k-points): 22 s on 16 vCPUs (Intel Xeon)."]}}